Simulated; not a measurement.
{"formula": "Zn2MnWN4", "space_group": "I-42m", "property": "Bader charges", "method": {"name": "r²SCAN, with Bader's analysis of the density", "program": "our DFT code", "known_error": "In our tests on over 100 crystals, our DFT code's and VASP's mean charges of an element differed by 0.01 e in the median, and by about 0.3 e at most, in perchlorates, where our DFT code's match a calculation with all the electrons."}, "notes": ["A Bader charge is not an oxidation state: in a salt it's usually smaller, and in an alloy it also counts how the atoms share the space.", "Our own script averages the atoms' charges, and gives any maximum of the density on a bond between two like atoms of a non-metal or metalloid to those atoms.", "The values leave out spin–orbit coupling.", "The remaining notes are on the crystal's structure and ground state.", "r²SCAN can choose the wrong magnetic order, or give one to a crystal that really has none."], "caution": "The crystal's structure or ground state is in some doubt; see the notes after the results.", "values": {"mean_charges_e": {"Zn": 1.14, "Mn": 1.36, "W": 2.45, "N": -1.52}, "mean_basin_volumes_Å3": {"Zn": 10.6, "Mn": 11.3, "W": 11.7, "N": 13.7}}, "structure": {"cell": {"a": 4.674, "c": 9.058}, "sites": [["Zn", "4d", 0, 0.5, 0.25], ["Mn", "2a", 0, 0, 0], ["W", "2b", 0, 0, 0.5], ["N", "8i", 0.2313, 0.2313, 0.3803]], "relaxed_in": "r²SCAN", "starting_structure": "a calculated one from the Alexandria database"}, "ground_state": {"method": "r²SCAN", "program": "our DFT code", "energy_above_hull_meV_per_atom": 13, "magnetic_order": "antiferromagnetic"}, "notes_on_the_results": {"notes": ["The remaining notes are on the crystal's structure and ground state.", "Without a U, the gap in r²SCAN of a compound with moments on an open d shell can be several times too narrow."]}, "run_times": {"this_property": ["Our DFT code, r²SCAN single point with Bader charges (16 atoms, 192 k-points, spin-polarised): 32 s on 16 vCPUs (AMD EPYC)."]}}